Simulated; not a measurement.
{"series": "CH₃OH splitting across the bonds of amorphous GeSe", "what_changes": "the bond", "about": "These values are gathered from the members' own records, and the series may have further members that aren't given here. A pair of members is compared in the methods that have both. The methods disagree on it if two put it in opposite orders, each by more than any stated margin, and it's otherwise too close to tell if one is within that margin. Signs are counted likewise. A percentage is null where the mean size is within the margin. Agreement between methods doesn't show that they're right.", "quantities": [{"quantity": "the lowest top over the free gas, in eV", "methods_and_checks": ["Plane-wave PAW DFT in VASP 6.6.1, at Γ, in periodic amorphous cells with no surface, which a learned potential quenched or annealed and DFT relaxed. The learned potential PET-MAD searched the bonds, and r²SCAN+rVV10 repeated a few. The other methods are single points at its structures. A molecule H–Y splits across a bond M–X, to give M–Y and X–H. It reacts, with no second one to help it, and energies have no zero-point term. A top is a path's highest saddle, and its barrier counts from the lowest minimum found before it, inside the film. A lowest value is among the few bonds that DFT repeated, and a typical one is a mean over about three near the potential's median. Energies over the free gas include the strain of making room in a cell of fixed volume, which a surface would spare, and which can outweigh the bonds' own energies in a dense film or for a large molecule. At a metal, Y usually ends among several cations, of which M is only one and needn't be the nearest, so a film's different bonds can give much the same products. In a silicate X may have no second Si, so that the reaction there cuts no bridge between two Si. These reactions missed our thin check against measurements: the lowest energies of reaction were about 1.1 eV (530%) too low, the measured ones lay between our lowest and typical ones, and one of three orders was wrong. In small molecules all four functionals put such tops about 0.2 eV (15%) under CCSD(T)'s, so their agreement doesn't bound the error. A typical value is also unsure by about 0.2 eV (11 to 27%), from the choice of bonds. In films with a metal, a harder search moved values by up to 0.4 eV (about half their size), and a large molecule's typical ones by far more."], "members": [{"member": "Ge–Ge", "note": "The path's stretches weren't all joined by saddles' own descents, so it may have a further hump.", "r²SCAN+rVV10": 1.21, "r²SCAN": 1.62, "rev-vdW-DF2": 1.27, "PBE0-D3(BJ)": 1.17}, {"member": "Ge–Se", "note": "The path's stretches weren't all joined by saddles' own descents, so it may have a further hump.", "r²SCAN+rVV10": 0.5, "r²SCAN": 0.9, "rev-vdW-DF2": 0.57, "PBE0-D3(BJ)": 0.54}], "agreement": {"margin": 0.1, "all methods": {"on_each_member's_sign": {"agree": 2, "disagree": 0}, "on_each_pair's_order": {"agree": 1, "disagree": 0}}, "r²SCAN against r²SCAN+rVV10": {"on_each_member's_sign": {"agree": 2, "disagree": 0}, "on_each_pair's_order": {"agree": 1, "disagree": 0}, "mean_difference": 0.405, "mean_absolute_difference_as_percent_of_the_mean_size": 47.4, "mean_absolute_difference_in_changes_between_members_as_percent_of_their_mean_size": 1.4}, "rev-vdW-DF2 against r²SCAN+rVV10": {"on_each_member's_sign": {"agree": 2, "disagree": 0}, "on_each_pair's_order": {"agree": 1, "disagree": 0}, "mean_difference": 0.065, "mean_absolute_difference_as_percent_of_the_mean_size": 7.6, "mean_absolute_difference_in_changes_between_members_as_percent_of_their_mean_size": 1.4}, "PBE0-D3(BJ) against r²SCAN+rVV10": {"on_each_member's_sign": {"agree": 2, "disagree": 0}, "on_each_pair's_order": {"agree": 1, "disagree": 0}, "mean_difference": 0.0, "mean_absolute_difference_as_percent_of_the_mean_size": 4.7, "mean_absolute_difference_in_changes_between_members_as_percent_of_their_mean_size": 11.3}}}, {"quantity": "the barrier at the bond with the lowest top, in eV", "methods_and_checks": ["Plane-wave PAW DFT in VASP 6.6.1, at Γ, in periodic amorphous cells with no surface, which a learned potential quenched or annealed and DFT relaxed. The learned potential PET-MAD searched the bonds, and r²SCAN+rVV10 repeated a few. The other methods are single points at its structures. A molecule H–Y splits across a bond M–X, to give M–Y and X–H. It reacts, with no second one to help it, and energies have no zero-point term. A top is a path's highest saddle, and its barrier counts from the lowest minimum found before it, inside the film. A lowest value is among the few bonds that DFT repeated, and a typical one is a mean over about three near the potential's median. Energies over the free gas include the strain of making room in a cell of fixed volume, which a surface would spare, and which can outweigh the bonds' own energies in a dense film or for a large molecule. At a metal, Y usually ends among several cations, of which M is only one and needn't be the nearest, so a film's different bonds can give much the same products. In a silicate X may have no second Si, so that the reaction there cuts no bridge between two Si. These reactions missed our thin check against measurements: the lowest energies of reaction were about 1.1 eV (530%) too low, the measured ones lay between our lowest and typical ones, and one of three orders was wrong. In small molecules all four functionals put such tops about 0.2 eV (15%) under CCSD(T)'s, so their agreement doesn't bound the error. A typical value is also unsure by about 0.2 eV (11 to 27%), from the choice of bonds. In films with a metal, a harder search moved values by up to 0.4 eV (about half their size), and a large molecule's typical ones by far more."], "members": [{"member": "Ge–Ge", "note": "The path's stretches weren't all joined by saddles' own descents, so it may have a further hump.", "r²SCAN+rVV10": 0.64, "r²SCAN": 0.63, "rev-vdW-DF2": 0.67, "PBE0-D3(BJ)": 0.58}, {"member": "Ge–Se", "note": "The path's stretches weren't all joined by saddles' own descents, so it may have a further hump.", "r²SCAN+rVV10": 1.27, "r²SCAN": 1.29, "rev-vdW-DF2": 1.28, "PBE0-D3(BJ)": 1.32}], "agreement": {"margin": 0.1, "all methods": {"on_each_member's_sign": {"agree": 2, "disagree": 0}, "on_each_pair's_order": {"agree": 1, "disagree": 0}}, "r²SCAN against r²SCAN+rVV10": {"on_each_member's_sign": {"agree": 2, "disagree": 0}, "on_each_pair's_order": {"agree": 1, "disagree": 0}, "mean_difference": 0.005, "mean_absolute_difference_as_percent_of_the_mean_size": 1.6, "mean_absolute_difference_in_changes_between_members_as_percent_of_their_mean_size": 4.8}, "rev-vdW-DF2 against r²SCAN+rVV10": {"on_each_member's_sign": {"agree": 2, "disagree": 0}, "on_each_pair's_order": {"agree": 1, "disagree": 0}, "mean_difference": 0.02, "mean_absolute_difference_as_percent_of_the_mean_size": 2.1, "mean_absolute_difference_in_changes_between_members_as_percent_of_their_mean_size": 3.2}, "PBE0-D3(BJ) against r²SCAN+rVV10": {"on_each_member's_sign": {"agree": 2, "disagree": 0}, "on_each_pair's_order": {"agree": 1, "disagree": 0}, "mean_difference": -0.005, "mean_absolute_difference_as_percent_of_the_mean_size": 5.8, "mean_absolute_difference_in_changes_between_members_as_percent_of_their_mean_size": 17.5}}}, {"quantity": "the lowest energy of reaction, in eV", "methods_and_checks": ["Plane-wave PAW DFT in VASP 6.6.1, at Γ, in periodic amorphous cells with no surface, which a learned potential quenched or annealed and DFT relaxed. The learned potential PET-MAD searched the bonds, and r²SCAN+rVV10 repeated a few. The other methods are single points at its structures. A molecule H–Y splits across a bond M–X, to give M–Y and X–H. It reacts, with no second one to help it, and energies have no zero-point term. A top is a path's highest saddle, and its barrier counts from the lowest minimum found before it, inside the film. A lowest value is among the few bonds that DFT repeated, and a typical one is a mean over about three near the potential's median. Energies over the free gas include the strain of making room in a cell of fixed volume, which a surface would spare, and which can outweigh the bonds' own energies in a dense film or for a large molecule. At a metal, Y usually ends among several cations, of which M is only one and needn't be the nearest, so a film's different bonds can give much the same products. In a silicate X may have no second Si, so that the reaction there cuts no bridge between two Si. These reactions missed our thin check against measurements: the lowest energies of reaction were about 1.1 eV (530%) too low, the measured ones lay between our lowest and typical ones, and one of three orders was wrong. In small molecules all four functionals put such tops about 0.2 eV (15%) under CCSD(T)'s, so their agreement doesn't bound the error. A typical value is also unsure by about 0.2 eV (11 to 27%), from the choice of bonds. In films with a metal, a harder search moved values by up to 0.4 eV (about half their size), and a large molecule's typical ones by far more."], "members": [{"member": "Ge–Ge", "r²SCAN+rVV10": 0.59, "r²SCAN": 0.99, "rev-vdW-DF2": 0.68, "PBE0-D3(BJ)": 0.63}, {"member": "Ge–Se", "r²SCAN+rVV10": 0.41, "r²SCAN": 0.81, "rev-vdW-DF2": 0.46, "PBE0-D3(BJ)": 0.43}], "agreement": {"margin": 0.1, "all methods": {"on_each_member's_sign": {"agree": 2, "disagree": 0}, "on_each_pair's_order": {"agree": 1, "disagree": 0}}, "r²SCAN against r²SCAN+rVV10": {"on_each_member's_sign": {"agree": 2, "disagree": 0}, "on_each_pair's_order": {"agree": 1, "disagree": 0}, "mean_difference": 0.4, "mean_absolute_difference_as_percent_of_the_mean_size": 80.0, "mean_absolute_difference_in_changes_between_members_as_percent_of_their_mean_size": 0.0}, "rev-vdW-DF2 against r²SCAN+rVV10": {"on_each_member's_sign": {"agree": 2, "disagree": 0}, "on_each_pair's_order": {"agree": 1, "disagree": 0}, "mean_difference": 0.07, "mean_absolute_difference_as_percent_of_the_mean_size": 14.0, "mean_absolute_difference_in_changes_between_members_as_percent_of_their_mean_size": 22.2}, "PBE0-D3(BJ) against r²SCAN+rVV10": {"on_each_member's_sign": {"agree": 2, "disagree": 0}, "on_each_pair's_order": {"agree": 1, "disagree": 0}, "mean_difference": 0.03, "mean_absolute_difference_as_percent_of_the_mean_size": 6.0, "mean_absolute_difference_in_changes_between_members_as_percent_of_their_mean_size": 11.1}}}, {"quantity": "a typical top over the free gas, in eV", "methods_and_checks": ["Plane-wave PAW DFT in VASP 6.6.1, at Γ, in periodic amorphous cells with no surface, which a learned potential quenched or annealed and DFT relaxed. The learned potential PET-MAD searched the bonds, and r²SCAN+rVV10 repeated a few. The other methods are single points at its structures. A molecule H–Y splits across a bond M–X, to give M–Y and X–H. It reacts, with no second one to help it, and energies have no zero-point term. A top is a path's highest saddle, and its barrier counts from the lowest minimum found before it, inside the film. A lowest value is among the few bonds that DFT repeated, and a typical one is a mean over about three near the potential's median. Energies over the free gas include the strain of making room in a cell of fixed volume, which a surface would spare, and which can outweigh the bonds' own energies in a dense film or for a large molecule. At a metal, Y usually ends among several cations, of which M is only one and needn't be the nearest, so a film's different bonds can give much the same products. In a silicate X may have no second Si, so that the reaction there cuts no bridge between two Si. These reactions missed our thin check against measurements: the lowest energies of reaction were about 1.1 eV (530%) too low, the measured ones lay between our lowest and typical ones, and one of three orders was wrong. In small molecules all four functionals put such tops about 0.2 eV (15%) under CCSD(T)'s, so their agreement doesn't bound the error. A typical value is also unsure by about 0.2 eV (11 to 27%), from the choice of bonds. In films with a metal, a harder search moved values by up to 0.4 eV (about half their size), and a large molecule's typical ones by far more."], "members": [{"member": "Ge–Ge", "note": "It's over 3 bonds. The potential found a path of this reaction's own at only 6 of 24 random bonds. M and X stay bonded at 1 of them. A doubt at one of them: With the gas taken from the path's start, the film relaxes to a form 0.48 eV over its first, so energies over the bare film may be too high by as much, and the barrier off by as much.", "r²SCAN+rVV10": 2.0, "r²SCAN": 2.41, "rev-vdW-DF2": 2.05, "PBE0-D3(BJ)": 2.18}, {"member": "Ge–Se", "note": "It's over 3 bonds. The potential found a path of this reaction's own at only 6 of 24 random bonds. A doubt at one of them: The path's own end is only 0.19 eV under its top, so the way on to the products' lowest form may pass higher. A doubt at one of them: With the gas taken from the path's start, the film relaxes to a form 0.79 eV over its first, so energies over the bare film may be too high by as much, and the barrier off by as much.", "r²SCAN+rVV10": 2.3, "r²SCAN": 2.71, "rev-vdW-DF2": 2.2, "PBE0-D3(BJ)": 2.4}], "agreement": {"margin": 0.1, "all methods": {"on_each_member's_sign": {"agree": 2, "disagree": 0}, "on_each_pair's_order": {"agree": 1, "disagree": 0}}, "r²SCAN against r²SCAN+rVV10": {"on_each_member's_sign": {"agree": 2, "disagree": 0}, "on_each_pair's_order": {"agree": 1, "disagree": 0}, "mean_difference": 0.41, "mean_absolute_difference_as_percent_of_the_mean_size": 19.1, "mean_absolute_difference_in_changes_between_members_as_percent_of_their_mean_size": 0.0}, "rev-vdW-DF2 against r²SCAN+rVV10": {"on_each_member's_sign": {"agree": 2, "disagree": 0}, "on_each_pair's_order": {"agree": 1, "disagree": 0}, "mean_difference": -0.025, "mean_absolute_difference_as_percent_of_the_mean_size": 3.5, "mean_absolute_difference_in_changes_between_members_as_percent_of_their_mean_size": 50.0}, "PBE0-D3(BJ) against r²SCAN+rVV10": {"on_each_member's_sign": {"agree": 2, "disagree": 0}, "on_each_pair's_order": {"agree": 1, "disagree": 0}, "mean_difference": 0.14, "mean_absolute_difference_as_percent_of_the_mean_size": 6.5, "mean_absolute_difference_in_changes_between_members_as_percent_of_their_mean_size": 26.7}}}, {"quantity": "a typical barrier, in eV", "methods_and_checks": ["Plane-wave PAW DFT in VASP 6.6.1, at Γ, in periodic amorphous cells with no surface, which a learned potential quenched or annealed and DFT relaxed. The learned potential PET-MAD searched the bonds, and r²SCAN+rVV10 repeated a few. The other methods are single points at its structures. A molecule H–Y splits across a bond M–X, to give M–Y and X–H. It reacts, with no second one to help it, and energies have no zero-point term. A top is a path's highest saddle, and its barrier counts from the lowest minimum found before it, inside the film. A lowest value is among the few bonds that DFT repeated, and a typical one is a mean over about three near the potential's median. Energies over the free gas include the strain of making room in a cell of fixed volume, which a surface would spare, and which can outweigh the bonds' own energies in a dense film or for a large molecule. At a metal, Y usually ends among several cations, of which M is only one and needn't be the nearest, so a film's different bonds can give much the same products. In a silicate X may have no second Si, so that the reaction there cuts no bridge between two Si. These reactions missed our thin check against measurements: the lowest energies of reaction were about 1.1 eV (530%) too low, the measured ones lay between our lowest and typical ones, and one of three orders was wrong. In small molecules all four functionals put such tops about 0.2 eV (15%) under CCSD(T)'s, so their agreement doesn't bound the error. A typical value is also unsure by about 0.2 eV (11 to 27%), from the choice of bonds. In films with a metal, a harder search moved values by up to 0.4 eV (about half their size), and a large molecule's typical ones by far more."], "members": [{"member": "Ge–Ge", "note": "It's over 3 bonds. The potential found a path of this reaction's own at only 6 of 24 random bonds. M and X stay bonded at 1 of them. A doubt at one of them: With the gas taken from the path's start, the film relaxes to a form 0.48 eV over its first, so energies over the bare film may be too high by as much, and the barrier off by as much.", "r²SCAN+rVV10": 2.02, "r²SCAN": 2.02, "rev-vdW-DF2": 2.0, "PBE0-D3(BJ)": 2.12}, {"member": "Ge–Se", "note": "It's over 3 bonds. The potential found a path of this reaction's own at only 6 of 24 random bonds. A doubt at one of them: The path's own end is only 0.19 eV under its top, so the way on to the products' lowest form may pass higher. A doubt at one of them: With the gas taken from the path's start, the film relaxes to a form 0.79 eV over its first, so energies over the bare film may be too high by as much, and the barrier off by as much.", "r²SCAN+rVV10": 2.2, "r²SCAN": 2.21, "rev-vdW-DF2": 2.09, "PBE0-D3(BJ)": 2.28}], "agreement": {"margin": 0.1, "all methods": {"on_each_member's_sign": {"agree": 2, "disagree": 0}, "on_each_pair's_order": {"agree": 0, "disagree": 0, "too_close_to_tell": 1}}, "r²SCAN against r²SCAN+rVV10": {"on_each_member's_sign": {"agree": 2, "disagree": 0}, "on_each_pair's_order": {"agree": 1, "disagree": 0}, "mean_difference": 0.005, "mean_absolute_difference_as_percent_of_the_mean_size": 0.2, "mean_absolute_difference_in_changes_between_members_as_percent_of_their_mean_size": 5.6}, "rev-vdW-DF2 against r²SCAN+rVV10": {"on_each_member's_sign": {"agree": 2, "disagree": 0}, "on_each_pair's_order": {"agree": 0, "disagree": 0, "too_close_to_tell": 1}, "mean_difference": -0.065, "mean_absolute_difference_as_percent_of_the_mean_size": 3.1, "mean_absolute_difference_in_changes_between_members_as_percent_of_their_mean_size": 50.0}, "PBE0-D3(BJ) against r²SCAN+rVV10": {"on_each_member's_sign": {"agree": 2, "disagree": 0}, "on_each_pair's_order": {"agree": 1, "disagree": 0}, "mean_difference": 0.09, "mean_absolute_difference_as_percent_of_the_mean_size": 4.3, "mean_absolute_difference_in_changes_between_members_as_percent_of_their_mean_size": 11.1}}}, {"quantity": "a typical energy of reaction, in eV", "methods_and_checks": ["Plane-wave PAW DFT in VASP 6.6.1, at Γ, in periodic amorphous cells with no surface, which a learned potential quenched or annealed and DFT relaxed. The learned potential PET-MAD searched the bonds, and r²SCAN+rVV10 repeated a few. The other methods are single points at its structures. A molecule H–Y splits across a bond M–X, to give M–Y and X–H. It reacts, with no second one to help it, and energies have no zero-point term. A top is a path's highest saddle, and its barrier counts from the lowest minimum found before it, inside the film. A lowest value is among the few bonds that DFT repeated, and a typical one is a mean over about three near the potential's median. Energies over the free gas include the strain of making room in a cell of fixed volume, which a surface would spare, and which can outweigh the bonds' own energies in a dense film or for a large molecule. At a metal, Y usually ends among several cations, of which M is only one and needn't be the nearest, so a film's different bonds can give much the same products. In a silicate X may have no second Si, so that the reaction there cuts no bridge between two Si. These reactions missed our thin check against measurements: the lowest energies of reaction were about 1.1 eV (530%) too low, the measured ones lay between our lowest and typical ones, and one of three orders was wrong. In small molecules all four functionals put such tops about 0.2 eV (15%) under CCSD(T)'s, so their agreement doesn't bound the error. A typical value is also unsure by about 0.2 eV (11 to 27%), from the choice of bonds. In films with a metal, a harder search moved values by up to 0.4 eV (about half their size), and a large molecule's typical ones by far more."], "members": [{"member": "Ge–Ge", "note": "It's over 3 bonds. The potential found a path of this reaction's own at only 6 of 24 random bonds. M and X stay bonded at 1 of them. A doubt at one of them: With the gas taken from the path's start, the film relaxes to a form 0.48 eV over its first, so energies over the bare film may be too high by as much, and the barrier off by as much.", "r²SCAN+rVV10": 1.13, "r²SCAN": 1.53, "rev-vdW-DF2": 1.28, "PBE0-D3(BJ)": 1.24}, {"member": "Ge–Se", "note": "It's over 3 bonds. The potential found a path of this reaction's own at only 6 of 24 random bonds. A doubt at one of them: With the gas taken from the path's start, the film relaxes to a form 0.79 eV over its first, so energies over the bare film may be too high by as much, and the barrier off by as much.", "r²SCAN+rVV10": 1.59, "r²SCAN": 2.0, "rev-vdW-DF2": 1.52, "PBE0-D3(BJ)": 1.63}], "agreement": {"margin": 0.1, "all methods": {"on_each_member's_sign": {"agree": 2, "disagree": 0}, "on_each_pair's_order": {"agree": 1, "disagree": 0}}, "r²SCAN against r²SCAN+rVV10": {"on_each_member's_sign": {"agree": 2, "disagree": 0}, "on_each_pair's_order": {"agree": 1, "disagree": 0}, "mean_difference": 0.405, "mean_absolute_difference_as_percent_of_the_mean_size": 29.8, "mean_absolute_difference_in_changes_between_members_as_percent_of_their_mean_size": 2.2}, "rev-vdW-DF2 against r²SCAN+rVV10": {"on_each_member's_sign": {"agree": 2, "disagree": 0}, "on_each_pair's_order": {"agree": 1, "disagree": 0}, "mean_difference": 0.04, "mean_absolute_difference_as_percent_of_the_mean_size": 8.1, "mean_absolute_difference_in_changes_between_members_as_percent_of_their_mean_size": 47.8}, "PBE0-D3(BJ) against r²SCAN+rVV10": {"on_each_member's_sign": {"agree": 2, "disagree": 0}, "on_each_pair's_order": {"agree": 1, "disagree": 0}, "mean_difference": 0.075, "mean_absolute_difference_as_percent_of_the_mean_size": 5.5, "mean_absolute_difference_in_changes_between_members_as_percent_of_their_mean_size": 15.2}}}]}